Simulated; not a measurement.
{"formula": "Pu(BF4)3", "space_group": "P6_3/m", "property": "band gap", "method": {"name": "HSE06, without phonons or spin–orbit coupling", "program": "dft", "known_error": "We have no test on such magnets, and in our tests on four magnetic dioxides of actinides HSE06 missed the measured gap by 0.3 eV on average."}, "notes": ["Spin–orbit coupling, which is left out, splits a partly filled f shell, and may change this gap markedly.", "The remaining notes are on the crystal's structure and ground state.", "A partly filled 5f shell has several states in r²SCAN, and a calculation can end in one that is up to 0.1 eV per atom above the lowest, with another gap and another ranking of the magnetic orders.", "r²SCAN puts the filled 5f levels of plutonium too high and the empty ones too low, so the real gap may be much wider than r²SCAN's, as it was by 1.5 to 2 eV in our tests of three dioxides.", "r²SCAN can choose the wrong magnetic order, or give one to a crystal that really has none."], "caution": "The crystal's structure or ground state is in some doubt; see the notes after the results.", "values": {"band_gap_eV": 3.71, "gap_type": "direct", "valence_top_at": "L", "conduction_bottom_at": "L", "least_direct_gap_eV": 3.71, "band_gap_with_spin_orbit_eV": null}, "structure": {"cell": {"a": 9.002, "c": 5.85}, "sites": [["Pu", "2c", "1/3", "2/3", 0.25], ["B", "6h", 0.3843, 0.0932, 0.25], ["F", "6h", 0.0255, 0.4724, 0.25], ["F", "6h", 0.2138, 0.0135, 0.25], ["F", "12i", 0.2008, 0.7431, 0.5548]], "relaxed_in": "r²SCAN", "starting_structure": "a calculated one from the Alexandria database"}, "ground_state": {"method": "r²SCAN", "program": "dft", "energy_above_hull_meV_per_atom": 0, "band_gap_eV": 1.01, "band_gap_with_spin_orbit_eV": 0.9, "magnetic_order": "ferromagnetic", "kind_of_order_is_decided_in_this_method": false}, "notes_on_the_results": {"notes": ["Both edges belong to the majority spin.", "The conduction bands are as low at M, to within 0.01 eV.", "HSE06 with spin–orbit coupling isn't set up here for magnets. The change that the coupling makes in r²SCAN would leave a gap of 3.60 eV, but what it does to this partly filled shell there needn't hold in HSE06.", "The remaining notes are on the crystal's structure and ground state.", "The ground state's moments on plutonium are the spins alone, without the orbital moments that spin–orbit coupling brings. The real moments on plutonium, and their order, may be quite different, or they may vanish.", "The magnetic order is undecided, since the lowest states are too close to rank with confidence.", "A distortion to a lower symmetry strains the crystal by up to 0.8% and shifts atoms by up to 0.06 Å, which is averaged out in the structure that is given."]}, "run_times": {"this_property": ["HSE06 single point with band energies, 2 runs (32 atoms, 24 k-points, bands at 4 k-points, spin-polarised): 16 to 21 min each on 16 vCPUs (Intel Xeon).", "PBEsol+U single point, 2 runs (32 atoms, 9 k-points, spin-polarised): 30 to 45 s each on 4 vCPUs (Intel Xeon).", "PBEsol+U search for the lowest filling of the orbitals (32 atoms, 9 k-points, spin-polarised, light settings): 2.7 min on 4 vCPUs (Intel Xeon).", "Together these used 10 vCPU-hours."]}}